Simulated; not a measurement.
{"formula": "CaCuCl3", "space_group": "C2/c", "property": "effective masses", "method": {"name": "r²SCAN+rVV10 without spin–orbit coupling or phonons, as the bare bands' conductivity masses, averaged over each edge's carriers at 300 K", "program": "The DFT code and BoltzTraP2 26.3.1", "known_error": "We have no test on bands as narrow as its holes', whose masses depend strongly on the functional, and whose real carriers often hop as small polarons, while in our tests the electrons' masses of 12 semiconductors were 8% off HSE06's."}, "notes": ["A carrier's mass is the harmonic mean over directions.", "The distance to the next band is the least at one k-point, among the states within 0.1 eV of the edge.", "Values are capped at 50 mₑ. A heavier mass is only rough, and the interpolation's noise can make it far too light.", "Coordinates of k are in the reciprocal axes of the conventional cell.", "The remaining notes are on the crystal's structure and ground state.", "r²SCAN binds monovalent Cu in halides too weakly against divalent Cu and the metal, by 0.3 to 0.5 eV for each Cu atom in our tests against measurement. So it makes the real CuCl, CuBr and CuI unstable, and halides with less Cu too stable.", "r²SCAN+rVV10 puts Cu's and Ag's filled d levels too high, so such a compound's gap is typically 1 to 2 eV too narrow, and can close."], "caution": "The crystal's structure or ground state is in some doubt; see the notes after the results.", "structure": {"cell": {"a": 11.924, "b": 11.736, "c": 6.937, "beta": 101.59}, "sites": [["Ca", "4e", 0, 0.0884, 0.25], ["Ca", "4e", 0, 0.7327, 0.25], ["Cu", "8f", 0.1137, 0.4175, 0.2835], ["Cl", "8f", 0.1201, 0.0883, 0.6283], ["Cl", "8f", 0.128, 0.2526, 0.1222], ["Cl", "8f", 0.1325, 0.4224, 0.612]], "relaxed_in": "r²SCAN+rVV10", "starting_structure": "a calculated one from the Alexandria database"}, "values": {"electron_mass_mₑ": 0.65, "electron_masses_by_direction_mₑ": {"at 5° from the normal to the ab plane": 0.56, "along b": 0.63, "at 5° from a": 0.81}, "electron_density_of_states_mass_mₑ": 0.63, "effective_density_of_conduction_states_at_300_K_per_cm3": 1.2e+19, "conduction_bottom_at": "Γ", "distance_to_the_next_conduction_band_eV": 0.84, "hole_mass_mₑ": 5.9, "hole_masses_by_direction_mₑ": {"along c": 2.0, "along b": "over 50", "normal to the bc plane": "over 50"}, "hole_density_of_states_mass_mₑ": 12, "effective_density_of_valence_states_at_300_K_per_cm3": 1e+21, "valence_top_at": "near k = (0, 0.38, 0)", "distance_to_the_next_valence_band_eV": 0.01}, "ground_state": {"method": "r²SCAN+rVV10", "program": "dft", "energy_above_hull_meV_per_atom": 43, "magnetic_order": "none"}, "notes_on_the_results": {"notes": ["The valence band comes within 0.02 eV of its top at Γ too.", "Holes, whose edge lies at a point near k = (0, 0.38, 0): 2.03 mₑ along c, 120 along b and 120 normal to the bc plane, with a harmonic mean of 5.90. Their band comes within 0.02 eV of that edge at Γ, where the gap counts as direct. Their density-of-states mass, with all bands and valleys, is 11.8 mₑ. At the edge's own wavevector, the next band lies 0.03 eV lower. Among the states within 0.1 eV of the edge, that vertical distance falls to about 0.01 eV.", "The remaining notes are on the crystal's structure and ground state.", "The crystal's strongest bonds, judged by their lengths, formed layers before its relaxation, and now form a three-dimensional network."]}, "run_times": {"this_property": ["r²SCAN+rVV10 single point with band energies, 5 runs (20 atoms, 24 k-points): from 14 s (bands at 39 k-points) to 53 s (bands at 263 k-points) on 16 vCPUs (Intel Xeon), summing to 3.2 min.", "r²SCAN+rVV10 single point with band energies (20 atoms, 24 k-points, bands at 1 k-point): 13 s on 4 vCPUs (Intel Xeon).", "BoltzTraP2, band interpolation and Boltzmann transport (20 atoms, 7 bands, 425 irreducible k-points): 4 s on 4 vCPUs (Intel Xeon).", "Together these used 53 vCPU-minutes."]}}